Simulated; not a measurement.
{"material": "amorphous Ga₂₃La₂₂Te₅₅ oxide", "nominal_atomic_percent": {"Ga": 8.29, "La": 7.93, "O": 63.96, "Te": 19.82}, "how_its_cells_were_made": "The learned potential PET-MAD-S 1.6 cooled 6 melts of about 99 atoms (starting temperature 3300 to 3900 K) at 73 to 86 K/ps, with its pressure corrected to DFT's, to 45% of their starting temperature, and then to 300 K in a few ps. VASP, in r²SCAN+rVV10 without spin, then relaxed each glass's atoms and volume at 0 K. Springs kept the hot anions from pairing. So fast a quench leaves more disorder than a real glass has, and the composition may really crystallise or unmix.", "cell": "Number 1 of 6. One cell's values scatter about the glass's.", "atoms_in_the_cell": {"Ga": 8, "La": 8, "O": 64, "Te": 20}, "structure": {"method": "A learned potential's quench, last relaxed in r²SCAN+rVV10 by our DFT code.", "cubic_cell_side_angstrom": 11.612, "positions_angstrom": {"Ga": [[9.15, 2.04, 11.52], [10.09, 6.62, 5.11], [1.27, 4.69, 4.72], [3.89, 3.1, 4.63], [7.22, 0.14, 7.48], [3.96, 5.78, 3.01], [9.63, 9.53, 3.27], [0.91, 6.23, 9.9]], "La": [[4.06, 9.95, 2.19], [0.58, 0.69, 7.74], [10.46, 4.28, 8.04], [6.65, 10.56, 11.22], [0.78, 7.35, 2.45], [9.87, 4.07, 2.76], [7.84, 7.46, 9.06], [1.86, 9.31, 10.31]], "O": [[0.22, 2.34, 9.53], [2.52, 0.09, 9.18], [11.31, 0.22, 5.36], [10.3, 7.89, 3.75], [6.6, 0.55, 5.7], [7.64, 5.13, 2.22], [4.48, 7.36, 4.08], [5.46, 11.0, 7.82], [10.49, 5.85, 1.35], [4.83, 4.26, 3.58], [4.04, 10.86, 11.22], [11.18, 2.44, 3.9], [7.46, 3.04, 3.84], [0.61, 10.1, 8.19], [4.12, 7.05, 7.49], [8.11, 9.9, 2.17], [9.75, 6.49, 10.05], [10.85, 2.64, 0.56], [1.94, 1.36, 5.89], [2.28, 8.89, 3.78], [2.1, 3.13, 3.91], [7.77, 11.01, 9.1], [0.62, 3.92, 6.29], [11.05, 9.67, 2.08], [3.08, 4.58, 6.01], [4.56, 2.39, 6.25], [6.41, 8.47, 7.07], [0.64, 7.72, 8.81], [5.89, 10.2, 3.92], [7.12, 1.99, 7.9], [8.73, 3.0, 9.99], [11.39, 5.57, 4.02], [9.13, 0.23, 11.32], [0.37, 7.44, 11.46], [6.48, 6.05, 5.4], [9.07, 4.96, 4.98], [5.99, 5.97, 9.27], [5.34, 6.22, 1.73], [4.35, 1.31, 3.92], [9.01, 11.44, 6.92], [5.88, 8.86, 9.55], [2.29, 6.01, 3.83], [7.63, 6.92, 0.05], [8.82, 9.3, 10.65], [3.73, 4.38, 8.75], [8.58, 7.72, 5.82], [6.41, 1.45, 10.66], [10.27, 2.14, 7.01], [8.28, 2.63, 1.4], [3.19, 8.22, 0.72], [4.08, 9.32, 5.95], [9.74, 8.91, 8.26], [11.5, 4.78, 10.52], [5.83, 8.71, 1.08], [1.82, 10.25, 1.24], [1.23, 5.09, 8.39], [1.83, 1.1, 0.07], [8.17, 5.02, 7.55], [5.89, 11.5, 1.61], [2.91, 5.65, 1.29], [10.74, 6.57, 6.85], [9.01, 10.85, 4.35], [2.63, 6.83, 10.2], [11.5, 10.43, 11.03]], "Te": [[4.69, 0.57, 5.66], [0.2, 11.14, 1.13], [6.66, 3.51, 2.23], [7.48, 4.45, 5.88], [3.03, 7.9, 5.21], [0.72, 3.18, 11.13], [5.0, 5.43, 7.81], [6.84, 7.97, 5.26], [9.58, 10.73, 9.68], [3.92, 6.64, 11.61], [2.21, 3.75, 7.5], [1.09, 1.38, 4.21], [6.92, 7.29, 1.73], [6.86, 2.84, 9.53], [9.54, 0.99, 5.54], [4.76, 9.22, 8.03], [10.03, 7.25, 0.12], [11.34, 8.5, 7.35], [7.14, 11.34, 3.1], [3.39, 0.9, 10.61]]}}, "density": {"method": "The volume that VASP's r²SCAN+rVV10 gave after the learned potential's quench.", "known_error": "It was 4% from the measured density (root mean square) in 45 oxide glasses and dense films.", "g_per_cm3": 5.56}, "thermal_conductivity": {"method": "Calculated by the harmonic theory of Allen and Feldman, in r²SCAN+rVV10 without spin, by our plane-wave PAW DFT code. That relaxed the cell's atoms again at its volume, to 0.003 eV/Å, and found its force constants by perturbation theory, at 500 eV and Γ. They were interpolated to 4×4×4 wavevectors, with the long-ranged forces of the Born charges. A mode's diffusivity sums its couplings to the others by the heat flux, and we gave that sum's delta function a Gaussian's standard deviation of 0.91 meV, which is four spacings of the lower half of the modes. The modes have Bose–Einstein statistics, and the structure is frozen at every temperature. Anharmonicity, the long free paths of sound waves, any electrons' heat and a film's interfaces are left out.", "known_error": "It usually reads low, and it failed its check on films. For about 55 bulk oxide glasses at room temperature, it gave a median 0.8 of the measured value, and 0.65 to 1.1 for eight in ten. About a quarter of those were measured as diffusivities, which we multiplied by our own heat capacities. For 19 oxide and nitride films the median was 0.8 too, but that range was 0.5 to 1.6, and it predicted the changes between one laboratory's films no better than assuming none. In–Zn and In–Ga–Zn oxides read 0.45 to 0.75, and no oxide of Hf or Zr could be checked. Other temperatures are nearly unchecked, and the cold values can be much lower still, as Si₃N₄'s was at 100 K.", "cautions": ["Some of these results are doubtful; see the notes after them."], "at_300_k_w_per_m_k": 0.536, "along_x_y_and_z_at_300_k_w_per_m_k": [0.612, 0.491, 0.505], "by_temperature_w_per_m_k": {"100 K": 0.329, "150 K": 0.413, "200 K": 0.469, "250 K": 0.508, "300 K": 0.536, "400 K": 0.571, "500 K": 0.59, "600 K": 0.602}, "notes_on_the_results": {"cautions": ["In this cell, some interpolated modes away from Γ are imaginary, and are left out."]}}, "dielectric_response": {"method": "Perturbation theory in r²SCAN+rVV10 by our DFT code, on a shifted 2×2×2 mesh, with the ions' part from the harmonic modes at Γ. One soft mode can dominate that part in a cell.", "known_error": "These weren't themselves checked against measurements. In 356 oxide cells both constants were a median 2% above those of a method in VASP, whose static constant erred by about 25% against measured oxides. That one was 1.6 to 1.8 times too high for five of nine films with much La or Zr, and only 0.4 to 0.6 of the four highest measured constants, those of Nb₂O₅, SrTa₂O₆, LaLuO₃ and a bismuth borate.", "electronic_dielectric_constant": 4.1, "static_dielectric_constant": 17.9, "mean_born_charges_e": {"Ga": 3.17, "La": 4.3, "O": -2.1, "Te": 3.73}}, "run_times": ["r²SCAN+rVV10 relaxation, perturbation theory with a field and Allen–Feldman sums in our DFT code (100 atoms): 941 s on 16 vCPUs (AMD EPYC)."]}